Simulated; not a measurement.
{"formula": "VFe3Co2", "space_group": "C2/m", "property": "orbital make-up of the electronic states", "method": {"name": "r²SCAN, with Löwdin's projections of the states", "program": "our DFT code", "known_error": "In our tests on 61 crystals, our DFT code and VASP agreed within 0.05 eV on a centre and 1 point on a share nine times in ten, but another choice of orbitals often changes a share by 10 to 60% of itself, and typically moves a centre by 0.1 eV, or by 0.3 for an early metal's d and 0.7 for a metal's p."}, "notes": ["Our DFT code projects the states on free atoms' orbitals, made orthogonal by Löwdin's method, and our own script averages over energy, so counts and shares are approximate.", "A shell's centre is the mean energy of the middle 80% of its filled states, over all its element's atoms, and its marks are the means around their 10% and 90% points. Its count includes its share of the bonds, so a formally empty shell has one too.", "Energies are from the Fermi level, and states are counted down to −12 eV, or −17 for V 3d. A shell may have gaps between its marks, so its centre is a mean and needn't be a level. Weight in a distant band can pull a mark far out, and the centre too.", "Densities of states are of both spins, and are converged to about 5%, except beside narrow peaks and in dips. Those at the Fermi level are averaged over about 0.1 eV, so beside a steep edge they take in its tail.", "The rest of the states lies in shells that aren't named, such as most elements' outer s, or in no orbital, as between the atoms. Most metals' empty p shells aren't projected on, so their neighbours' counts and shares take in part of that weight.", "The remaining notes are on the crystal's structure and ground state.", "r²SCAN puts the magnetic metals Cr, Fe and Co too low in energy beside many of their compounds, so one that has been made can seem unstable, most of all where that element is among its competing phases.", "r²SCAN can give a metal moments that are too large, or that the real one lacks, and can choose the wrong order."], "structure": {"cell": {"a": 14.559, "b": 2.876, "c": 8.048, "beta": 123.73}, "sites": [["V", "4i", 0.0849, 0, 0.4551], ["Fe", "4i", 0.0836, 0, 0.9555], ["Fe", "4i", 0.2494, 0, 0.8714], ["Fe", "4i", 0.4164, 0, 0.7935], ["Co", "4i", 0.2491, 0, 0.3732], ["Co", "4i", 0.4161, 0, 0.2923]], "relaxed_in": "r²SCAN", "starting_structure": "a calculated one from the Alexandria database"}, "values": {"filled_shells": {"V 3d": {"electrons_per_atom": 4.0, "centre_eV": -2.47, "lower_mark_eV": -4.6, "upper_mark_eV": -0.5}, "Fe 3d": {"electrons_per_atom": 6.7, "centre_eV": -2.84, "lower_mark_eV": -4.9, "upper_mark_eV": -1.1}, "Co 3d": {"electrons_per_atom": 7.7, "centre_eV": -3.0, "lower_mark_eV": -4.8, "upper_mark_eV": -1.5}}, "states_at_the_fermi_level_per_eV_per_atom": 0.57, "mean_states_per_eV_per_atom_in_ranges_from_the_fermi_level": {"−1.5 to 0 eV": 0.76, "−0.3 to 0 eV": 0.55, "0 to 0.3 eV": 0.65, "0 to 1.5 eV": 1.1}, "shares_at_the_fermi_level_percent": {"V 3d": 34, "Fe 3d": 29, "Co 3d": 24, "the rest": 13}, "states_at_the_fermi_level_per_eV_per_atom_of_its_element": {"V 3d": 1.15, "Fe 3d": 0.34, "Co 3d": 0.41}}, "ground_state": {"method": "r²SCAN", "program": "our DFT code", "energy_above_hull_meV_per_atom": 85, "magnetic_order": "ferrimagnetic"}, "notes_on_the_results": {"notes": ["Within 1.5 eV of the Fermi level the density of states, per eV and atom and averaged over about 0.1 eV, is highest (1.67) at +1.35 eV. Within 1.5 eV of the Fermi level it is lowest (0.48) at −0.55 eV."]}, "run_times": {"this_property": ["Our DFT code, r²SCAN single point with density of states (12 atoms, 13×13×13 k-mesh, 24×24×24 k-mesh for the density of states, spin-polarised): 26 min on 16 vCPUs (Intel Xeon)."]}}